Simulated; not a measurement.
{"material": "amorphous Zn₄₂Sn₃₁Zr₂₂In₅ oxide", "nominal_atomic_percent": {"In": 1.96, "O": 60.86, "Sn": 12.13, "Zn": 16.44, "Zr": 8.61}, "how_its_cells_were_made": "The learned potential PET-MAD-S 1.6 cooled 6 melts of about 99 atoms (starting temperature 3500 to 4000 K) at 77 to 88 K/ps, with its pressure corrected to DFT's, to 45% of their starting temperature, and then to 300 K in a few ps. VASP, in r²SCAN+rVV10 without spin, then relaxed each glass's atoms and volume at 0 K. Springs kept the hot anions from pairing. So fast a quench leaves more disorder than a real glass has, and the composition may really crystallise or unmix.", "cell": "Number 6 of 6. One cell's values scatter about the glass's.", "atoms_in_the_cell": {"In": 2, "O": 59, "Sn": 12, "Zn": 16, "Zr": 8}, "structure": {"method": "A learned potential's quench, last relaxed in r²SCAN+rVV10 by our DFT code.", "cubic_cell_side_angstrom": 10.527, "positions_angstrom": {"In": [[2.93, 1.43, 6.97], [6.02, 3.11, 7.83]], "O": [[2.43, 7.35, 3.97], [4.18, 10.31, 6.05], [10.37, 2.25, 2.92], [5.27, 7.88, 4.42], [6.94, 10.51, 1.26], [0.35, 3.3, 0.18], [4.14, 0.62, 8.53], [2.17, 4.52, 3.54], [10.27, 7.26, 3.76], [8.22, 8.56, 2.69], [0.23, 9.64, 4.52], [8.0, 6.84, 5.72], [1.71, 10.23, 7.2], [4.8, 5.57, 5.92], [8.81, 6.53, 8.54], [7.14, 6.08, 2.78], [9.86, 4.85, 3.2], [4.11, 0.18, 0.82], [4.21, 3.09, 6.85], [8.03, 3.95, 0.87], [7.72, 9.61, 5.02], [3.23, 5.86, 8.74], [6.49, 2.23, 9.69], [6.57, 5.07, 7.92], [7.44, 4.27, 5.28], [5.46, 0.28, 3.61], [1.19, 8.14, 8.91], [5.1, 2.53, 1.69], [9.15, 9.23, 7.14], [6.6, 1.46, 6.57], [9.29, 9.2, 9.62], [4.8, 4.83, 3.55], [4.04, 8.54, 9.73], [6.78, 10.12, 8.99], [2.35, 8.06, 1.31], [0.29, 7.09, 6.19], [2.71, 9.94, 3.48], [0.09, 10.15, 1.86], [9.37, 1.86, 5.46], [7.11, 7.95, 10.46], [2.06, 5.1, 0.93], [3.19, 7.81, 6.79], [7.38, 2.33, 3.32], [3.72, 3.47, 10.26], [9.64, 1.1, 8.02], [2.31, 2.07, 1.83], [8.98, 1.17, 0.5], [1.48, 2.22, 5.62], [1.23, 0.32, 10.05], [8.96, 3.62, 8.06], [10.02, 4.43, 5.8], [5.95, 8.06, 7.59], [4.53, 5.92, 1.15], [0.61, 5.44, 8.87], [2.06, 5.18, 6.16], [5.36, 8.4, 1.89], [10.04, 7.58, 1.15], [1.59, 2.79, 8.2], [4.05, 2.35, 4.21]], "Sn": [[1.99, 4.17, 9.6], [8.39, 5.26, 6.99], [3.81, 0.99, 2.7], [3.49, 8.76, 5.05], [9.38, 8.37, 5.3], [0.23, 9.95, 8.44], [0.46, 1.46, 1.05], [6.52, 9.2, 3.42], [1.71, 6.65, 7.57], [8.9, 3.31, 4.11], [10.52, 2.73, 6.98], [5.62, 9.43, 0.12]], "Zn": [[9.17, 3.95, 9.92], [0.49, 1.01, 4.41], [6.34, 6.61, 1.14], [2.55, 9.61, 0.15], [3.3, 9.31, 8.07], [3.2, 6.82, 10.46], [8.29, 0.49, 6.29], [4.41, 1.73, 10.08], [5.63, 10.36, 7.37], [8.07, 1.09, 9.2], [4.93, 6.39, 7.67], [10.34, 7.0, 9.89], [3.85, 7.29, 2.51], [5.95, 1.83, 4.72], [8.95, 6.51, 2.38], [0.74, 4.08, 2.07]], "Zr": [[6.26, 5.89, 4.58], [3.74, 4.13, 1.86], [8.81, 9.52, 1.01], [0.81, 5.69, 4.63], [7.12, 2.28, 1.27], [3.58, 4.13, 5.18], [0.99, 8.58, 2.77], [7.7, 8.21, 8.41]]}}, "density": {"method": "The volume that VASP's r²SCAN+rVV10 gave after the learned potential's quench.", "known_error": "It was 4% from the measured density (root mean square) in 45 oxide glasses and dense films.", "g_per_cm3": 6.23}, "thermal_conductivity": {"method": "Calculated by the harmonic theory of Allen and Feldman, in r²SCAN+rVV10 without spin, by our plane-wave PAW DFT code. That relaxed the cell's atoms again at its volume, to 0.003 eV/Å, and found its force constants by perturbation theory, at 500 eV and Γ. They were interpolated to 4×4×4 wavevectors, with the long-ranged forces of the Born charges. A mode's diffusivity sums its couplings to the others by the heat flux, and we gave that sum's delta function a Gaussian's standard deviation of 1.1 meV, which is four spacings of the lower half of the modes. The modes have Bose–Einstein statistics, and the structure is frozen at every temperature. Anharmonicity, the long free paths of sound waves, any electrons' heat and a film's interfaces are left out.", "known_error": "It usually reads low, and it failed its check on films. For about 55 bulk oxide glasses at room temperature, it gave a median 0.8 of the measured value, and 0.65 to 1.1 for eight in ten. About a quarter of those were measured as diffusivities, which we multiplied by our own heat capacities. For 19 oxide and nitride films the median was 0.8 too, but that range was 0.5 to 1.6, and it predicted the changes between one laboratory's films no better than assuming none. In–Zn and In–Ga–Zn oxides read 0.45 to 0.75, and no oxide of Hf or Zr could be checked. Other temperatures are nearly unchecked, and the cold values can be much lower still, as Si₃N₄'s was at 100 K.", "at_300_k_w_per_m_k": 0.907, "along_x_y_and_z_at_300_k_w_per_m_k": [0.916, 0.864, 0.941], "by_temperature_w_per_m_k": {"100 K": 0.478, "150 K": 0.649, "200 K": 0.768, "250 K": 0.85, "300 K": 0.907, "400 K": 0.976, "500 K": 1.01, "600 K": 1.04}}, "dielectric_response": {"method": "Perturbation theory in r²SCAN+rVV10 by our DFT code, on a shifted 2×2×2 mesh, with the ions' part from the harmonic modes at Γ. One soft mode can dominate that part in a cell.", "known_error": "These weren't themselves checked against measurements. In 356 oxide cells both constants were a median 2% above those of a method in VASP, whose static constant erred by about 25% against measured oxides. That one was 1.6 to 1.8 times too high for five of nine films with much La or Zr, and only 0.4 to 0.6 of the four highest measured constants, those of Nb₂O₅, SrTa₂O₆, LaLuO₃ and a bismuth borate.", "electronic_dielectric_constant": 4.39, "static_dielectric_constant": 17.4, "mean_born_charges_e": {"In": 3.32, "O": -2.24, "Sn": 4.16, "Zn": 2.23, "Zr": 4.97}}, "run_times": ["r²SCAN+rVV10 relaxation, perturbation theory with a field and Allen–Feldman sums in our DFT code (97 atoms): 589 s on 16 vCPUs (AMD EPYC)."]}